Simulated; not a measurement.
{"material": "Rh₂Ge on Ga₂AsP(110)", "family": "semiconductors under one contact", "design": {"semiconductor": "Ga2AsP", "face": "(110)", "contact": "Rh2Ge"}, "name": "Rh₂Ge on Ga₂AsP(110)", "semiconductor": "Ga2AsP", "semiconductor_face": "(110)", "contact": "Rh2Ge", "contact_structure": "Co₂Si type", "contact_space_group": "Pnma", "spin": "none, so any magnetic order is left out", "terminating_element": null, "segregated_element": null, "method": "Periodic cells of alternating semiconductor and contact, each with two interfaces and its own orientation of the contact, which takes the strain. The learned potential PET-MAD chose each cell's endings and arrangement. Our DFT code then relaxed all but the semiconductor's middle in r²SCAN (PAW, 480 eV). A barrier joins r²SCAN's Fermi level to the bulk's HSE06 band edges through the electrostatic potential in that middle, with spin–orbit coupling in the valence edge. It and the interface energy are means of the cell's two interfaces. The interface energy is against the bulk semiconductor and the strained contact, whose strain energy is the learned potential's, at the chemical potentials given, which are in the middle of any range that is left free, and against the pure element for any added atoms. That with no reservoir has each cell at the potentials that favour it least, of those that the two crystals allow with the difference between the two mixed elements held as given. A relaxation has settled once its forces are under 0.12 eV/Å and the next step promises under 0.03 eV, or once they are under 0.35 eV/Å and two steps have gained under 0.03 eV.", "check_against_measurements": {"summary": "The calculated electron barriers were compared with 84 published values, for cleanly laid metals and a few silicides on 16 semiconductors, and their difference between two semiconductors under one contact was 0.42 eV off (root mean square), or 0.38 eV without two partly finished cases. Diamond, SiC, GaN and ZnO were then set aside, as their barriers had been 0.6 to 1.2 eV off in separate checks of changing the contact, and on the other eleven it was 0.30 eV off, against 0.58 eV for predicting none, with barriers that were 0.16 eV too low on average, and nearly 0.4 eV on ZnS, ZnTe and CdTe. The difference between two contacts on one III–V crystal was worse than predicting none, and so was that between two nitrides or other such compounds on Si or Ge. On Ge, counting a later comparison, six of the seven contacts that were calculated under 0.35 eV measure 0.49 to 0.60. The ordered alloys, InAs, GaSb, AlSb, AlP, BP, BAs, BeTe, CdSe, the polar faces of CdS, compound contacts on any of these but Si and Ge, hole barriers, interface energies and the effect of changing the face are unchecked.", "properties": {"electron barrier": {"bar": "missed, with an error in a change of 0.42 eV, against a bar of 0.40 and 1.50 for predicting no change, once two partly finished cases are counted", "least_change_taken_as_resolved": "0.45 eV"}}, "failed": {"a barrier's change between two contacts on one III–V crystal": "an error in a change of 0.22 eV, against a bar of 0.40 and 0.17 for predicting no change", "a barrier's change between two nitrides or other such compounds on Si or Ge": "an error in a change of 0.36 eV, against a bar of 0.40 and 0.26 for predicting no change"}}, "notes": ["arsenic's chemical potential is against its layers as r²SCAN relaxed them, which lie much further apart than in grey arsenic", "every interface is clean and at 0 K; the search lets the outer 3 to 4 Å of each crystal mix, which for a reactive metal can take up most or all of the contact, as that may be only 11 Å thick", "the search is short and can miss the lowest arrangement, and the barriers have no image lowering or band bending", "the k-mesh is shifted to leave out the zone's centre, so states at a band's very edge aren't sampled; a negative barrier means that the Fermi level lies in the band, and its size is rough", "VASP supplied the band edges' small steps from the k-mesh to the true extrema, and the spin–orbit shift", "the two mixed elements' chemical potentials differ as the energies of formation of GaAs and GaP do, or as nearly as the contact allows", "Ga₂AsP is an ordered crystal, which stands for the alloy with equal parts"], "caution": "Some of these results are doubtful; see the notes after them.", "electron_barrier_eV": 1.06, "hole_barrier_eV": 0.74, "hse06_band_gap_eV": 1.81, "interface_energy_J_per_m2": 0.66, "interface_energy_with_no_reservoir_J_per_m2": 0.96, "values_are": "means over the cells", "cells_without_a_result": 0, "barrier_standard_error_eV": 0.11, "barrier_standard_error_is": "from the difference between a cell's two interfaces", "chemical_potentials_against_the_elements_eV": {"Ga": -0.44, "As": -0.44, "P": -0.59, "Rh": -0.35, "Ge": -0.7}, "cells": [{"contact_face": "(001)", "contact_strains_percent": [1.3, -2.0], "area_angstrom2": 43.7, "formula": "As14Ga24Ge18P14Rh39", "electron_barrier_eV": 0.98, "hole_barrier_eV": 0.83, "interface_energy_J_per_m2": 0.51, "rough_electron_barriers_at_the_semiconductors_upper_and_lower_faces_from_the_field_in_its_middle_eV": [1.2, 0.76], "k_mesh": [4, 4, 1], "largest_force_eV_per_angstrom": 0.047, "relaxation_settled": true, "thickest_mixed_layer_angstrom": 0.7, "contact_atoms": 57, "contact_atoms_over_3.6_angstrom_from_the_semiconductors": 39, "structure_from_the_learned_potential": {"lattice_angstrom": [[3.93, 5.561, 0.0], [-3.93, 5.561, 0.0], [-0.356, -4.017, 43.899]], "species": ["Ge", "Ge", "Rh", "Rh", "Rh", "Rh", "Ge", "Ge", "Rh", "P", "Rh", "P", "Rh", "Rh", "Rh", "As", "As", "Ga", "Ga", "P", "P", "Ga", "Ga", "Ga", "Ga", "As", "As", "Ga", "P", "Ga", "P", "As", "Ga", "As", "Ga", "Ga", "P", "Ga", "P", "As", "Ga", "As", "Ga", "Ga", "P", "Ga", "P", "As", "Ga", "As", "Ga", "Ga", "P", "Ga", "P", "As", "As", "Ga", "Ga", "Ga", "Ga", "P", "P", "As", "As", "Rh", "Rh", "Ge", "Ge", "Rh", "Rh", "Rh", "Rh", "Ge", "Ge", "Rh", "Rh", "Rh", "Rh", "Ge", "Ge", "Rh", "Rh", "Rh", "Rh", "Ge", "Ge", "Rh", "Rh", "Rh", "Rh", "Ge", "Ge", "Rh", "Rh", "Rh", "Rh", "Ge", "Ge", "Rh", "Rh", "Rh", "Rh", "Ge", "Ge", "Rh", "Rh", "Rh", "Rh"], "cartesian_positions_angstrom": [[0.342, 1.864, -17.414], [0.324, 7.503, -17.346], [0.333, 5.025, -17.044], [0.379, 10.516, -17.018], [2.299, 6.877, -16.044], [-1.658, 6.807, -16.038], [2.301, 4.33, -15.81], [-1.579, 4.298, -15.659], [0.344, 8.504, -14.896], [-2.45, 7.438, -14.052], [0.084, 11.25, -14.048], [1.718, 6.604, -13.88], [-0.756, 2.841, -13.816], [-0.494, 6.049, -13.589], [1.834, 4.026, -13.346], [-0.02, 10.033, -11.953], [-0.103, 4.375, -11.934], [-1.161, 7.732, -11.9], [1.77, 8.335, -11.781], [1.909, 6.976, -9.845], [-1.931, 6.946, -9.812], [-0.035, 11.249, -9.845], [-0.004, 5.553, -9.73], [-1.921, 8.294, -7.853], [1.939, 8.296, -7.856], [0.005, 9.772, -7.895], [0.014, 4.105, -7.82], [0.001, 0.054, -5.892], [-1.954, 6.945, -5.901], [0.002, 5.601, -5.882], [1.957, 6.948, -5.902], [0.0, 9.732, -3.931], [-1.965, 8.293, -3.931], [0.0, 4.171, -3.931], [1.965, 8.293, -3.931], [0.0, 0.049, -1.965], [-1.965, 6.951, -1.965], [0.0, 5.61, -1.965], [1.965, 6.951, -1.965], [0.0, 9.732, 0.0], [-1.965, 8.293, 0.0], [0.0, 4.171, 0.0], [1.965, 8.293, 0.0], [0.0, 0.049, 1.965], [-1.965, 6.951, 1.965], [0.0, 5.61, 1.965], [1.965, 6.951, 1.965], [0.0, 9.732, 3.931], [-1.965, 8.293, 3.931], [0.0, 4.171, 3.931], [1.965, 8.293, 3.931], [-0.003, 0.057, 5.878], [-1.968, 6.963, 5.922], [-0.003, 5.618, 5.878], [1.962, 6.963, 5.922], [-0.005, 4.166, 7.821], [-0.005, 9.727, 7.82], [1.961, 8.282, 7.938], [-1.97, 8.282, 7.938], [-0.007, 11.234, 9.716], [-0.007, 5.673, 9.716], [1.959, 7.005, 10.002], [-1.971, 7.005, 10.002], [-0.009, 9.404, 11.396], [-0.01, 3.843, 11.396], [-1.974, 8.205, 12.028], [1.956, 8.205, 12.029], [1.961, 6.048, 13.104], [-1.97, 6.048, 13.104], [-0.003, 4.589, 13.594], [-0.003, 10.15, 13.594], [-0.009, 1.786, 14.224], [-0.009, 7.347, 14.224], [-1.974, 3.135, 15.029], [1.956, 3.135, 15.03], [1.957, 5.617, 15.466], [-1.973, 5.617, 15.466], [-0.01, 9.322, 16.414], [-0.01, 3.76, 16.414], [-0.008, 6.273, 16.739], [-0.008, 0.713, 16.738], [1.955, 7.656, 17.465], [-1.975, 7.656, 17.466], [1.955, 4.843, 18.196], [-1.975, 4.843, 18.196], [-0.011, 9.036, 18.916], [-0.01, 3.477, 18.919], [-0.009, 6.569, 19.208], [-0.009, 1.009, 19.206], [1.954, 8.38, 20.264], [-1.976, 8.381, 20.267], [1.956, 5.916, 20.552], [-1.973, 5.916, 20.552], [-0.008, 10.095, 21.276], [-0.011, 4.528, 21.286], [-0.008, 7.307, 22.002], [-0.012, 1.744, 22.005], [-1.967, 3.14, 22.73], [1.944, 3.127, 22.736], [1.953, 5.599, 23.023], [-1.974, 5.608, 23.028], [-0.016, 9.344, 24.038], [-0.008, 3.779, 24.092], [-0.01, 6.242, 24.378], [-0.012, 0.69, 24.379], [1.943, 7.623, 25.094], [-1.964, 7.621, 25.119], [1.989, 4.852, 25.817], [-2.01, 4.832, 25.81]]}, "structure_relaxed_in_r2scan": {"lattice_angstrom": [[3.93, 5.561, 0.0], [-3.93, 5.561, 0.0], [-0.409, -4.065, 43.923]], "species": ["Ge", "Ge", "Rh", "Rh", "Rh", "Rh", "Ge", "Ge", "Rh", "P", "Rh", "P", "Rh", "Rh", "Rh", "As", "As", "Ga", "Ga", "P", "P", "Ga", "Ga", "Ga", "Ga", "As", "As", "Ga", "P", "Ga", "P", "As", "Ga", "As", "Ga", "Ga", "P", "Ga", "P", "As", "Ga", "As", "Ga", "Ga", "P", "Ga", "P", "As", "Ga", "As", "Ga", "Ga", "P", "Ga", "P", "As", "As", "Ga", "Ga", "Ga", "Ga", "P", "P", "As", "As", "Rh", "Rh", "Ge", "Ge", "Rh", "Rh", "Rh", "Rh", "Ge", "Ge", "Rh", "Rh", "Rh", "Rh", "Ge", "Ge", "Rh", "Rh", "Rh", "Rh", "Ge", "Ge", "Rh", "Rh", "Rh", "Rh", "Ge", "Ge", "Rh", "Rh", "Rh", "Rh", "Ge", "Ge", "Rh", "Rh", "Rh", "Rh", "Ge", "Ge", "Rh", "Rh", "Rh", "Rh"], "cartesian_positions_angstrom": [[0.414, 1.882, -17.477], [0.368, 7.555, -17.378], [0.405, 5.083, -17.088], [0.413, 10.556, -17.034], [2.361, 6.928, -16.105], [-1.608, 6.791, -16.07], [2.337, 4.34, -15.825], [-1.507, 4.281, -15.72], [0.375, 8.544, -14.947], [-2.453, 7.329, -14.068], [-0.054, 11.238, -14.037], [1.713, 6.632, -13.967], [-0.789, 2.85, -13.776], [-0.433, 6.11, -13.573], [1.781, 3.954, -13.376], [-0.063, 10.004, -11.967], [-0.104, 4.407, -11.933], [-1.204, 7.71, -11.885], [1.772, 8.377, -11.72], [1.896, 6.969, -9.805], [-1.955, 6.919, -9.78], [-0.058, 11.222, -9.865], [-0.021, 5.546, -9.719], [-1.94, 8.28, -7.844], [1.924, 8.294, -7.839], [-0.015, 9.769, -7.897], [-0.0, 4.106, -7.808], [-0.008, 0.046, -5.9], [-1.963, 6.947, -5.891], [-0.007, 5.599, -5.881], [1.95, 6.95, -5.892], [0.0, 9.732, -3.931], [-1.965, 8.293, -3.931], [0.0, 4.171, -3.931], [1.965, 8.293, -3.931], [0.0, 0.049, -1.965], [-1.965, 6.951, -1.965], [0.0, 5.61, -1.965], [1.965, 6.951, -1.965], [0.0, 9.732, 0.0], [-1.965, 8.293, 0.0], [0.0, 4.171, 0.0], [1.965, 8.293, 0.0], [0.0, 0.049, 1.965], [-1.965, 6.951, 1.965], [0.0, 5.61, 1.965], [1.965, 6.951, 1.965], [0.0, 9.732, 3.931], [-1.965, 8.293, 3.931], [0.0, 4.171, 3.931], [1.965, 8.293, 3.931], [-0.002, 0.069, 5.871], [-1.967, 6.975, 5.921], [-0.002, 5.63, 5.871], [1.963, 6.975, 5.921], [-0.004, 4.198, 7.816], [-0.004, 9.759, 7.815], [1.962, 8.305, 7.929], [-1.969, 8.305, 7.93], [-0.006, 11.256, 9.74], [-0.006, 5.696, 9.74], [1.96, 7.033, 9.984], [-1.971, 7.033, 9.984], [-0.006, 9.399, 11.394], [-0.006, 3.839, 11.393], [-1.972, 8.211, 12.043], [1.959, 8.21, 12.042], [1.959, 6.014, 13.09], [-1.972, 6.012, 13.088], [-0.006, 4.548, 13.597], [-0.008, 10.109, 13.596], [-0.007, 1.74, 14.196], [-0.007, 7.301, 14.194], [-1.972, 3.133, 15.031], [1.958, 3.135, 15.029], [1.956, 5.626, 15.448], [-1.972, 5.626, 15.447], [-0.008, 9.305, 16.392], [-0.008, 3.745, 16.393], [-0.008, 6.238, 16.75], [-0.008, 0.677, 16.746], [1.957, 7.643, 17.471], [-1.974, 7.642, 17.47], [1.959, 4.854, 18.192], [-1.97, 4.854, 18.193], [-0.006, 9.035, 18.894], [-0.006, 3.474, 18.899], [-0.006, 6.571, 19.226], [-0.005, 1.007, 19.222], [1.958, 8.352, 20.248], [-1.97, 8.352, 20.248], [1.958, 5.884, 20.539], [-1.97, 5.886, 20.545], [-0.002, 10.067, 21.272], [-0.009, 4.501, 21.286], [0.0, 7.292, 21.983], [-0.011, 1.727, 21.984], [-1.961, 3.132, 22.726], [1.955, 3.107, 22.723], [1.956, 5.585, 23.018], [-1.969, 5.607, 23.036], [-0.015, 9.359, 24.025], [0.012, 3.765, 24.074], [-0.003, 6.218, 24.384], [-0.012, 0.699, 24.372], [1.933, 7.625, 25.084], [-1.941, 7.625, 25.117], [1.995, 4.864, 25.806], [-2.022, 4.829, 25.825]]}}, {"contact_face": "(001)", "contact_strains_percent": [1.2, -1.9], "area_angstrom2": 65.6, "formula": "As21Ga43Ge21P21Rh42", "electron_barrier_eV": 1.06, "hole_barrier_eV": 0.75, "interface_energy_J_per_m2": 0.73, "rough_electron_barriers_at_the_semiconductors_upper_and_lower_faces_from_the_field_in_its_middle_eV": [0.92, 1.2], "k_mesh": [4, 4, 1], "largest_force_eV_per_angstrom": 0.108, "relaxation_settled": true, "thickest_mixed_layer_angstrom": 1.8, "contact_atoms": 63, "contact_atoms_over_3.6_angstrom_from_the_semiconductors": 37, "structure_from_the_learned_potential": {"lattice_angstrom": [[3.93, 5.561, 0.0], [-7.861, 5.561, 0.0], [-0.521, 0.697, 41.271]], "species": ["Rh", "Rh", "Rh", "Ge", "Ge", "Ge", "Rh", "Rh", "Rh", "Ge", "Rh", "Rh", "Ge", "Ge", "Ga", "Rh", "Rh", "Rh", "P", "Ga", "Rh", "P", "Ga", "P", "Ga", "As", "As", "Ga", "Ga", "Ga", "As", "P", "Ga", "P", "P", "Ga", "Ga", "Ga", "Ga", "Ga", "As", "As", "As", "Ga", "P", "Ga", "P", "Ga", "P", "As", "Ga", "As", "Ga", "As", "Ga", "Ga", "P", "Ga", "P", "Ga", "P", "As", "Ga", "As", "Ga", "As", "Ga", "Ga", "P", "Ga", "P", "Ga", "P", "As", "Ga", "As", "Ga", "As", "Ga", "Ga", "P", "Ga", "P", "Ga", "P", "As", "As", "As", "Ga", "Ga", "Ga", "Ga", "P", "Ga", "Ga", "P", "P", "As", "As", "Ga", "Ga", "As", "Ga", "Rh", "Rh", "Rh", "Rh", "Rh", "Ge", "Rh", "Ge", "Ge", "Rh", "Rh", "Rh", "Ge", "Ge", "Ge", "Rh", "Rh", "Rh", "Rh", "Rh", "Rh", "Ge", "Ge", "Ge", "Rh", "Rh", "Rh", "Rh", "Rh", "Rh", "Ge", "Ge", "Ge", "Rh", "Rh", "Rh", "Rh", "Rh", "Rh", "Ge", "Ge", "Ge", "Rh", "Rh", "Rh"], "cartesian_positions_angstrom": [[-2.332, 6.127, -18.433], [-1.122, 2.486, -18.315], [-3.64, 9.895, -18.281], [-5.186, 5.1, -18.172], [1.308, 3.369, -18.132], [-0.006, 6.973, -18.0], [-4.585, 7.339, -17.398], [-3.343, 3.742, -17.205], [1.903, 5.566, -17.208], [0.252, 0.997, -16.973], [-0.696, 4.721, -16.609], [-2.044, 8.384, -16.505], [-2.724, 6.037, -16.03], [-4.226, 9.4, -15.908], [-1.433, 2.662, -15.639], [1.424, 2.921, -15.562], [-6.242, 5.479, -15.369], [0.167, 7.152, -15.343], [-4.43, 3.796, -15.155], [0.417, 4.852, -14.345], [-3.87, 5.62, -13.94], [-5.599, 7.119, -13.903], [-1.804, 7.053, -13.764], [1.926, 6.968, -13.715], [-4.077, 11.07, -13.702], [0.01, 4.181, -11.951], [-3.889, 4.31, -11.863], [-1.987, 2.785, -11.758], [-5.954, 8.216, -11.762], [-1.891, 8.386, -11.693], [-3.965, 9.672, -11.742], [1.968, 6.964, -9.823], [0.014, 5.616, -9.926], [-1.938, 6.978, -9.798], [-5.899, 6.913, -9.796], [-3.896, 5.623, -9.83], [-3.952, 11.165, -9.803], [-5.905, 8.293, -7.857], [-1.961, 2.738, -7.855], [-1.941, 8.305, -7.833], [0.003, 4.181, -7.921], [-3.914, 4.186, -7.857], [-3.931, 9.716, -7.85], [-3.927, 5.613, -5.892], [-1.956, 6.946, -5.884], [-0.001, 0.042, -5.894], [-5.9, 6.949, -5.891], [0.006, 5.595, -5.919], [1.968, 6.949, -5.894], [-3.93, 4.171, -3.931], [-1.965, 8.293, -3.931], [-3.93, 9.732, -3.931], [-5.896, 8.293, -3.931], [0.0, 4.171, -3.931], [-1.965, 2.732, -3.931], [-3.93, 5.61, -1.965], [-1.965, 6.951, -1.965], [0.0, 0.049, -1.965], [-5.896, 6.951, -1.965], [0.0, 5.61, -1.965], [1.965, 6.951, -1.965], [-3.93, 4.171, 0.0], [-1.965, 8.293, 0.0], [-3.93, 9.732, 0.0], [-5.896, 8.293, 0.0], [0.0, 4.171, 0.0], [-1.965, 2.732, 0.0], [-3.93, 5.61, 1.965], [-1.965, 6.951, 1.965], [0.0, 0.049, 1.965], [-5.896, 6.951, 1.965], [0.0, 5.61, 1.965], [1.965, 6.951, 1.965], [-3.93, 4.171, 3.931], [-1.965, 8.293, 3.931], [-3.93, 9.732, 3.931], [-5.896, 8.293, 3.931], [0.0, 4.171, 3.931], [-1.965, 2.732, 3.931], [-3.94, 5.591, 5.893], [-1.986, 6.947, 5.933], [0.011, 0.037, 5.905], [-5.895, 6.948, 5.878], [-0.012, 5.624, 5.879], [1.974, 6.939, 5.881], [-3.946, 4.085, 7.827], [-0.008, 4.21, 7.852], [-3.922, 9.722, 7.904], [-5.91, 8.359, 7.775], [-1.932, 2.734, 7.822], [-2.002, 8.246, 7.951], [-3.97, 5.577, 9.702], [-5.884, 6.961, 9.659], [-0.008, 5.697, 9.778], [-3.918, 11.208, 9.826], [1.992, 6.978, 9.781], [-2.038, 6.905, 9.981], [-4.465, 4.441, 11.853], [-0.141, 4.474, 11.859], [-1.635, 2.582, 11.82], [-5.913, 7.705, 11.855], [-3.898, 10.691, 12.283], [-1.862, 7.218, 12.427], [1.79, 4.215, 13.214], [0.321, 8.242, 13.262], [-4.736, 6.2, 13.496], [-2.216, 9.434, 13.526], [0.371, 1.602, 13.664], [1.971, 6.555, 13.976], [-0.518, 5.628, 13.984], [-2.769, 4.82, 14.076], [-4.283, 8.435, 14.072], [-2.718, 6.992, 15.237], [-1.556, 3.087, 15.271], [-4.317, 10.55, 15.276], [0.699, 3.868, 15.54], [-5.994, 5.756, 15.589], [-0.523, 7.778, 15.606], [-3.913, 4.514, 16.222], [-5.217, 8.044, 16.261], [1.303, 6.242, 16.314], [0.084, 1.615, 16.979], [-1.233, 5.362, 16.962], [-2.535, 9.125, 17.001], [-4.53, 10.443, 17.752], [-1.865, 3.052, 17.737], [-3.185, 6.774, 17.694], [1.008, 4.043, 18.016], [-0.278, 7.81, 18.041], [-5.508, 5.939, 18.052], [-4.468, 8.384, 19.068], [2.066, 6.53, 19.054], [-3.147, 4.693, 19.039], [1.066, 1.997, 19.37], [-0.249, 5.707, 19.331], [-1.552, 9.438, 19.378], [-3.514, 10.827, 20.111], [-0.884, 3.378, 20.103], [-2.194, 7.117, 20.06], [1.756, 4.314, 20.842], [0.432, 8.04, 20.845], [-4.82, 6.196, 20.801], [-4.13, 8.516, 21.54], [2.355, 6.628, 21.525], [-2.831, 4.801, 21.467], [0.732, 1.916, 21.927], [-0.537, 5.622, 21.814], [-1.819, 9.284, 21.859]]}, "structure_relaxed_in_r2scan": {"lattice_angstrom": [[3.93, 5.561, 0.0], [-7.861, 5.561, 0.0], [-0.469, 0.714, 41.273]], "species": ["Rh", "Rh", "Rh", "Ge", "Ge", "Ge", "Rh", "Rh", "Rh", "Ge", "Rh", "Rh", "Ge", "Ge", "Ga", "Rh", "Rh", "Rh", "P", "Ga", "Rh", "P", "Ga", "P", "Ga", "As", "As", "Ga", "Ga", "Ga", "As", "P", "Ga", "P", "P", "Ga", "Ga", "Ga", "Ga", "Ga", "As", "As", "As", "Ga", "P", "Ga", "P", "Ga", "P", "As", "Ga", "As", "Ga", "As", "Ga", "Ga", "P", "Ga", "P", "Ga", "P", "As", "Ga", "As", "Ga", "As", "Ga", "Ga", "P", "Ga", "P", "Ga", "P", "As", "Ga", "As", "Ga", "As", "Ga", "Ga", "P", "Ga", "P", "Ga", "P", "As", "As", "As", "Ga", "Ga", "Ga", "Ga", "P", "Ga", "Ga", "P", "P", "As", "As", "Ga", "Ga", "As", "Ga", "Rh", "Rh", "Rh", "Rh", "Rh", "Ge", "Rh", "Ge", "Ge", "Rh", "Rh", "Rh", "Ge", "Ge", "Ge", "Rh", "Rh", "Rh", "Rh", "Rh", "Rh", "Ge", "Ge", "Ge", "Rh", "Rh", "Rh", "Rh", "Rh", "Rh", "Ge", "Ge", "Ge", "Rh", "Rh", "Rh", "Rh", "Rh", "Rh", "Ge", "Ge", "Ge", "Rh", "Rh", "Rh"], "cartesian_positions_angstrom": [[-2.384, 6.104, -18.434], [-1.088, 2.496, -18.286], [-3.696, 9.881, -18.32], [-5.21, 5.078, -18.192], [1.303, 3.366, -18.143], [-0.05, 6.987, -18.015], [-4.622, 7.337, -17.43], [-3.346, 3.77, -17.161], [1.858, 5.574, -17.234], [0.261, 0.941, -17.002], [-0.744, 4.754, -16.584], [-2.059, 8.428, -16.575], [-2.757, 6.103, -16.021], [-4.242, 9.421, -15.93], [-1.46, 2.657, -15.678], [1.431, 2.971, -15.561], [-6.27, 5.486, -15.306], [0.122, 7.192, -15.316], [-4.506, 3.824, -15.14], [0.395, 4.871, -14.332], [-3.892, 5.624, -13.9], [-5.574, 7.186, -13.938], [-1.79, 6.949, -13.71], [1.934, 6.985, -13.734], [-4.13, 11.033, -13.688], [0.022, 4.184, -11.938], [-3.832, 4.283, -11.846], [-1.958, 2.762, -11.752], [-5.916, 8.226, -11.758], [-1.858, 8.375, -11.697], [-3.93, 9.674, -11.711], [1.986, 6.955, -9.815], [0.027, 5.609, -9.91], [-1.916, 6.978, -9.782], [-5.877, 6.907, -9.801], [-3.866, 5.626, -9.827], [-3.932, 11.165, -9.79], [-5.892, 8.285, -7.86], [-1.954, 2.732, -7.854], [-1.931, 8.3, -7.827], [0.014, 4.175, -7.914], [-3.904, 4.184, -7.857], [-3.918, 9.713, -7.843], [-3.921, 5.613, -5.894], [-1.95, 6.947, -5.88], [0.004, 0.044, -5.894], [-5.893, 6.949, -5.891], [0.011, 5.595, -5.92], [1.973, 6.95, -5.892], [-3.93, 4.171, -3.931], [-1.965, 8.293, -3.931], [-3.93, 9.732, -3.931], [-5.896, 8.293, -3.931], [0.0, 4.171, -3.931], [-1.965, 2.732, -3.931], [-3.93, 5.61, -1.965], [-1.965, 6.951, -1.965], [0.0, 0.049, -1.965], [-5.896, 6.951, -1.965], [0.0, 5.61, -1.965], [1.965, 6.951, -1.965], [-3.93, 4.171, 0.0], [-1.965, 8.293, 0.0], [-3.93, 9.732, 0.0], [-5.896, 8.293, 0.0], [0.0, 4.171, 0.0], [-1.965, 2.732, 0.0], [-3.93, 5.61, 1.965], [-1.965, 6.951, 1.965], [0.0, 0.049, 1.965], [-5.896, 6.951, 1.965], [0.0, 5.61, 1.965], [1.965, 6.951, 1.965], [-3.93, 4.171, 3.931], [-1.965, 8.293, 3.931], [-3.93, 9.732, 3.931], [-5.896, 8.293, 3.931], [0.0, 4.171, 3.931], [-1.965, 2.732, 3.931], [-3.938, 5.598, 5.893], [-1.979, 6.95, 5.924], [0.012, 0.043, 5.907], [-5.893, 6.958, 5.882], [-0.006, 5.626, 5.884], [1.978, 6.948, 5.88], [-3.944, 4.098, 7.818], [0.0, 4.223, 7.858], [-3.915, 9.724, 7.891], [-5.908, 8.361, 7.786], [-1.927, 2.747, 7.816], [-1.996, 8.248, 7.937], [-3.966, 5.588, 9.699], [-5.885, 6.968, 9.663], [0.001, 5.721, 9.78], [-3.909, 11.208, 9.813], [2.01, 6.982, 9.752], [-2.034, 6.924, 9.956], [-4.468, 4.403, 11.823], [-0.148, 4.513, 11.855], [-1.625, 2.592, 11.807], [-5.942, 7.696, 11.875], [-3.94, 10.69, 12.274], [-1.873, 7.217, 12.434], [1.779, 4.215, 13.218], [0.326, 8.244, 13.257], [-4.7, 6.173, 13.472], [-2.234, 9.441, 13.511], [0.39, 1.558, 13.719], [1.976, 6.565, 13.975], [-0.521, 5.637, 14.002], [-2.763, 4.813, 14.073], [-4.29, 8.412, 14.06], [-2.733, 6.974, 15.254], [-1.564, 3.101, 15.284], [-4.329, 10.507, 15.286], [0.702, 3.852, 15.55], [-6.003, 5.76, 15.595], [-0.536, 7.784, 15.62], [-3.916, 4.525, 16.219], [-5.185, 8.044, 16.281], [1.318, 6.256, 16.296], [0.088, 1.608, 16.965], [-1.218, 5.373, 16.97], [-2.536, 9.109, 17.016], [-4.536, 10.446, 17.759], [-1.856, 3.048, 17.74], [-3.182, 6.762, 17.712], [1.0, 4.055, 18.023], [-0.269, 7.795, 18.052], [-5.504, 5.928, 18.054], [-4.492, 8.374, 19.056], [2.049, 6.531, 19.058], [-3.141, 4.682, 19.03], [1.048, 1.989, 19.352], [-0.261, 5.705, 19.358], [-1.545, 9.428, 19.386], [-3.528, 10.83, 20.112], [-0.878, 3.371, 20.135], [-2.21, 7.116, 20.081], [1.748, 4.335, 20.827], [0.431, 8.039, 20.884], [-4.834, 6.178, 20.782], [-4.14, 8.503, 21.508], [2.365, 6.656, 21.535], [-2.828, 4.791, 21.472], [0.774, 1.922, 21.918], [-0.544, 5.614, 21.837], [-1.843, 9.288, 21.862]]}}, {"contact_face": "(010)", "contact_strains_percent": [3.7, 1.3], "area_angstrom2": 43.7, "formula": "As14Ga31Ge12P15Rh27", "electron_barrier_eV": 1.16, "hole_barrier_eV": 0.65, "interface_energy_J_per_m2": 0.73, "rough_electron_barriers_at_the_semiconductors_upper_and_lower_faces_from_the_field_in_its_middle_eV": [1.36, 0.95], "k_mesh": [6, 4, 1], "largest_force_eV_per_angstrom": 0.082, "relaxation_settled": true, "thickest_mixed_layer_angstrom": 0.5, "contact_atoms": 39, "contact_atoms_over_3.6_angstrom_from_the_semiconductors": 24, "structure_from_the_learned_potential": {"lattice_angstrom": [[0.0, 5.561, 0.0], [-7.861, 0.0, 0.0], [-0.055, 1.897, 41.977]], "species": ["Rh", "Rh", "Rh", "Rh", "Ge", "Ge", "Ge", "Ge", "Rh", "Rh", "Rh", "Rh", "P", "P", "Ga", "Ga", "Ga", "Ga", "As", "As", "P", "P", "Ga", "Ga", "Ga", "Ga", "As", "As", "Ga", "P", "Ga", "P", "As", "Ga", "As", "Ga", "Ga", "P", "Ga", "P", "As", "Ga", "As", "Ga", "Ga", "P", "Ga", "P", "As", "Ga", "As", "Ga", "Ga", "P", "Ga", "P", "As", "As", "Ga", "Ga", "Ga", "P", "Ga", "P", "As", "Ga", "As", "Ga", "Ga", "Ga", "Rh", "Rh", "Rh", "Ga", "P", "Rh", "Ge", "Rh", "Ge", "Rh", "Rh", "Rh", "Rh", "Ge", "Rh", "Rh", "Ge", "Rh", "Ge", "Rh", "Rh", "Rh", "Ge", "Rh", "Rh", "Ge", "Rh", "Rh", "Ge"], "cartesian_positions_angstrom": [[-1.192, 4.49, -17.792], [-3.88, 1.734, -17.768], [-6.865, 1.061, -17.783], [-6.04, 3.817, -17.741], [-3.671, 4.894, -17.711], [-1.363, 2.038, -17.688], [-7.504, 5.026, -16.047], [-5.202, 2.553, -15.838], [-2.93, 3.409, -15.739], [-5.164, 5.672, -15.635], [-7.791, 2.673, -15.518], [-1.911, 0.525, -15.462], [-1.755, 2.348, -14.14], [-6.365, 1.439, -13.941], [-3.565, 4.986, -13.959], [-0.352, 5.497, -13.631], [-5.886, 2.667, -11.921], [-1.934, 2.741, -11.764], [-3.927, 4.126, -11.75], [-7.84, 4.159, -11.68], [-5.89, 1.415, -9.865], [-1.959, 1.352, -9.844], [-3.95, 5.613, -9.813], [-7.829, 5.627, -9.765], [-1.964, 2.732, -7.876], [-5.885, 2.738, -7.867], [-3.925, 4.171, -7.861], [-7.854, 4.162, -7.84], [-3.927, 0.048, -5.889], [-5.892, 1.387, -5.906], [0.001, 0.049, -5.882], [-1.964, 1.39, -5.908], [-3.93, 4.171, -3.931], [-5.896, 2.732, -3.931], [0.0, 4.171, -3.931], [-1.965, 2.732, -3.931], [-3.93, 0.049, -1.965], [-5.896, 1.39, -1.965], [0.0, 0.049, -1.965], [-1.965, 1.39, -1.965], [-3.93, 4.171, 0.0], [-5.896, 2.732, 0.0], [0.0, 4.171, 0.0], [-1.965, 2.732, 0.0], [-3.93, 0.049, 1.965], [-5.896, 1.39, 1.965], [0.0, 0.049, 1.965], [-1.965, 1.39, 1.965], [-3.93, 4.171, 3.931], [-5.896, 2.732, 3.931], [0.0, 4.171, 3.931], [-1.965, 2.732, 3.931], [-3.937, 0.05, 5.884], [-5.904, 1.388, 5.898], [-0.002, 0.036, 5.915], [-1.965, 1.386, 5.892], [-3.943, 4.144, 7.816], [-7.861, 4.185, 7.911], [-1.948, 2.744, 7.854], [-5.926, 2.724, 7.876], [-3.936, 5.657, 9.708], [-1.957, 1.379, 9.794], [-7.862, 5.576, 9.939], [-5.915, 1.401, 9.854], [-3.936, 4.121, 11.598], [-1.907, 2.554, 11.863], [-0.044, 4.171, 11.963], [-5.964, 2.65, 11.932], [-4.041, 0.622, 12.881], [-2.613, 4.191, 14.036], [-2.301, 1.684, 14.208], [-5.652, 1.732, 14.252], [-0.274, 4.962, 14.35], [-5.729, 4.234, 14.468], [-0.037, 1.604, 14.646], [-3.901, 3.567, 16.088], [-3.82, 1.119, 16.229], [-7.039, 2.954, 16.336], [-1.443, 4.049, 16.5], [-6.185, 5.68, 16.45], [-1.13, 0.906, 16.578], [-0.037, 4.582, 18.449], [-2.287, 2.632, 18.346], [-5.348, 4.292, 18.264], [-3.048, 5.362, 18.25], [-5.072, 1.885, 18.279], [-7.552, 1.53, 18.427], [-4.045, 3.673, 20.292], [-1.527, 4.001, 20.32], [-6.118, 5.698, 20.299], [-1.214, 0.916, 20.279], [-6.847, 2.905, 20.347], [-3.73, 1.199, 20.268], [-0.085, 4.639, 22.238], [-2.219, 2.613, 22.257], [-5.4, 4.303, 22.28], [-2.998, 5.386, 22.24], [-5.084, 1.842, 22.263], [-7.654, 1.532, 22.252]]}, "structure_relaxed_in_r2scan": {"lattice_angstrom": [[0.0, 5.561, 0.0], [-7.861, 0.0, 0.0], [-0.064, 1.875, 41.965]], "species": ["Rh", "Rh", "Rh", "Rh", "Ge", "Ge", "Ge", "Ge", "Rh", "Rh", "Rh", "Rh", "P", "P", "Ga", "Ga", "Ga", "Ga", "As", "As", "P", "P", "Ga", "Ga", "Ga", "Ga", "As", "As", "Ga", "P", "Ga", "P", "As", "Ga", "As", "Ga", "Ga", "P", "Ga", "P", "As", "Ga", "As", "Ga", "Ga", "P", "Ga", "P", "As", "Ga", "As", "Ga", "Ga", "P", "Ga", "P", "As", "As", "Ga", "Ga", "Ga", "P", "Ga", "P", "As", "Ga", "As", "Ga", "Ga", "Ga", "Rh", "Rh", "Rh", "Ga", "P", "Rh", "Ge", "Rh", "Ge", "Rh", "Rh", "Rh", "Rh", "Ge", "Rh", "Rh", "Ge", "Rh", "Ge", "Rh", "Rh", "Rh", "Ge", "Rh", "Rh", "Ge", "Rh", "Rh", "Ge"], "cartesian_positions_angstrom": [[-1.225, 4.514, -17.799], [-3.867, 1.732, -17.76], [-6.901, 1.079, -17.789], [-6.008, 3.826, -17.704], [-3.69, 4.899, -17.712], [-1.371, 2.061, -17.713], [-7.505, 5.017, -16.074], [-5.168, 2.573, -15.834], [-2.881, 3.398, -15.735], [-5.192, 5.714, -15.62], [-7.825, 2.676, -15.511], [-1.905, 0.477, -15.45], [-1.782, 2.286, -14.126], [-6.382, 1.459, -13.928], [-3.592, 4.979, -13.988], [-0.308, 5.49, -13.632], [-5.895, 2.66, -11.912], [-1.942, 2.74, -11.756], [-3.938, 4.139, -11.767], [-7.844, 4.145, -11.68], [-5.883, 1.415, -9.855], [-1.96, 1.351, -9.841], [-3.947, 5.612, -9.821], [-7.825, 5.63, -9.776], [-1.962, 2.73, -7.88], [-5.882, 2.734, -7.867], [-3.924, 4.173, -7.863], [-7.851, 4.164, -7.846], [-3.924, 0.048, -5.892], [-5.89, 1.389, -5.904], [0.003, 0.049, -5.887], [-1.961, 1.394, -5.906], [-3.93, 4.171, -3.931], [-5.896, 2.732, -3.931], [0.0, 4.171, -3.931], [-1.965, 2.732, -3.931], [-3.93, 0.049, -1.965], [-5.896, 1.39, -1.965], [0.0, 0.049, -1.965], [-1.965, 1.39, -1.965], [-3.93, 4.171, 0.0], [-5.896, 2.732, 0.0], [0.0, 4.171, 0.0], [-1.965, 2.732, 0.0], [-3.93, 0.049, 1.965], [-5.896, 1.39, 1.965], [0.0, 0.049, 1.965], [-1.965, 1.39, 1.965], [-3.93, 4.171, 3.931], [-5.896, 2.732, 3.931], [0.0, 4.171, 3.931], [-1.965, 2.732, 3.931], [-3.935, 0.059, 5.884], [-5.902, 1.394, 5.894], [-0.0, 0.048, 5.912], [-1.962, 1.393, 5.891], [-3.94, 4.146, 7.813], [-7.856, 4.199, 7.904], [-1.939, 2.753, 7.851], [-5.926, 2.732, 7.871], [-3.935, 5.678, 9.687], [-1.951, 1.391, 9.784], [-7.856, 5.591, 9.936], [-5.912, 1.419, 9.843], [-3.934, 4.165, 11.6], [-1.919, 2.576, 11.853], [-0.038, 4.167, 11.953], [-5.935, 2.666, 11.938], [-4.022, 0.696, 12.839], [-2.649, 4.185, 14.049], [-2.266, 1.675, 14.203], [-5.629, 1.738, 14.266], [-0.299, 4.886, 14.355], [-5.705, 4.231, 14.495], [0.002, 1.51, 14.678], [-3.889, 3.567, 16.112], [-3.84, 1.102, 16.224], [-7.057, 2.946, 16.325], [-1.453, 4.023, 16.53], [-6.197, 5.701, 16.446], [-1.174, 0.877, 16.574], [-0.022, 4.612, 18.447], [-2.248, 2.617, 18.382], [-5.354, 4.29, 18.262], [-3.066, 5.351, 18.232], [-5.08, 1.89, 18.278], [-7.561, 1.519, 18.422], [-4.028, 3.638, 20.277], [-1.507, 3.985, 20.325], [-6.066, 5.698, 20.294], [-1.247, 0.874, 20.291], [-6.895, 2.904, 20.338], [-3.738, 1.18, 20.264], [-0.076, 4.656, 22.233], [-2.182, 2.611, 22.249], [-5.413, 4.304, 22.276], [-3.061, 5.38, 22.242], [-5.107, 1.872, 22.261], [-7.655, 1.523, 22.237]]}}], "notes_on_the_results": {"notes": ["in cell 1 the two interfaces together are rich in the semiconductor's anions, as the search could choose among a face's endings and add atoms; a real contact with fewer to draw on could have another barrier", "in 1 of its 3 cells the two crystals have mixed, so the interface isn't abrupt: the barrier there is that of the mixed layer found, and not of the contact's own crystal and face, and the interface energy includes the heat of that reaction, as far as this thin cell and short search let it go", "the search could add or remove atoms at the chemical potentials given, as if from a reservoir, and the interface energy includes what that gained; had the two crystals been their only source, with pure elements left over or the alloy's proportions shifted, the same cells would give 0.96 J/m², or less if those elements reacted in turn"]}, "run_times": ["structure search with the learned potential PET-MAD, 3 runs (99 to 148 atoms): 580 to 738 s each on 16 vCPUs (AMD EPYC).", "r²SCAN relaxation in our DFT code, 3 runs (99 to 148 atoms): 113 to 196 s each on 16 vCPUs (Intel Xeon).", "r²SCAN single point in our DFT code (109 atoms): 1,097 s on 16 vCPUs (AMD EPYC).", "r²SCAN single point in our DFT code, 2 runs (99 to 148 atoms): 271 to 346 s each on 16 vCPUs (Intel Xeon)."]}